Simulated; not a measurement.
{"formula": "YPdIn", "space_group": "Pnma", "property": "Bader charges", "method": {"name": "r²SCAN, with Bader's analysis of the density", "program": "our DFT code", "known_error": "In our tests on over 100 crystals, our DFT code's and VASP's mean charges of an element differed by 0.01 e in the median, and by about 0.3 e at most, in perchlorates, where our DFT code's match a calculation with all the electrons."}, "notes": ["A Bader charge is not an oxidation state: in a salt it's usually smaller, and in an alloy it also counts how the atoms share the space.", "Our own script averages the atoms' charges, and gives any maximum of the density on a bond between two like atoms of a non-metal or metalloid to those atoms.", "Electrons between the atoms, as in an electride, count as an atom's unless the density has a maximum there."], "values": {"mean_charges_e": {"Y": 1.67, "Pd": -1.46, "In": -0.21}, "mean_basin_volumes_Å3": {"Y": 16.4, "Pd": 26.0, "In": 23.3}}, "structure": {"cell": {"a": 7.025, "b": 4.545, "c": 8.228}, "sites": [["Y", "4c", 0.0324, 0.25, 0.1828], ["Pd", "4c", 0.2541, 0.25, 0.8838], ["In", "4c", 0.1515, 0.25, 0.563]], "relaxed_in": "r²SCAN", "starting_structure": "a calculated one from the Alexandria database"}, "ground_state": {"method": "r²SCAN", "program": "our DFT code", "energy_above_hull_meV_per_atom": 29, "magnetic_order": "none"}, "notes_on_the_results": {"notes": ["The remaining notes are on the crystal's structure and ground state.", "The crystal lies 29 meV per atom above another structure of this formula, one from the Materials Project in space group P-62m."]}, "run_times": {"this_property": ["Our DFT code, r²SCAN single point with Bader charges (12 atoms, 320 k-points): 67 s on 4 vCPUs (Intel Xeon)."]}}